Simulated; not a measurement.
{"formula": "MgTe", "space_group": "Pmmn", "property": "lattice thermal conductivity", "of": {"temperature_K": 600}, "method": {"name": "the phonons' Boltzmann equation with three-phonon, four-phonon and isotope scattering, and wave-like tunnelling between branches, on forces from r²SCAN+rVV10", "program": "The DFT code, phono3py 4.13 and FourPhonon 1.3, with our own scripts for the force constants", "known_error": "In our tests near 300 K, some in PBEsol, crystals that were too anharmonic for this method or had imaginary modes came out at 0.3 to 4 times the measured value."}, "notes": ["An element's sites are numbered in the order in which the structure lists them.", "Wavevectors q are in the reciprocal axes of the conventional cell.", "The values leave out spin–orbit coupling.", "The remaining notes are on the crystal's structure and ground state.", "The gap in r²SCAN+rVV10 is typically 20 to 30% too narrow, by our tests.", "With spin–orbit coupling a gap in r²SCAN+rVV10 is usually too narrow, so it needn't be nearer the real one than the gap without."], "caution": "Some of these results are doubtful; see the notes after them.", "values": {"conductivity_W_per_m_K": null}, "structure": {"origin_choice": 2, "cell": {"a": 4.537, "b": 14.079, "c": 6.589}, "sites": [["Mg", "2a", 0.25, 0.25, 0.0565], ["Mg", "4e", 0.25, 0.5986, 0.4511], ["Te", "2b", 0.25, 0.75, 0.1831], ["Te", "4e", 0.25, 0.0892, 0.3012]], "relaxed_in": "r²SCAN+rVV10", "starting_structure": "a calculated one from the Alexandria database"}, "ground_state": {"method": "r²SCAN+rVV10", "program": "dft", "energy_above_hull_meV_per_atom": 75, "magnetic_order": "none"}, "notes_on_the_results": {"notes": ["The conductivity isn't settled, since in displacements as large as thermal motion's at 600 K the cubic forces are 32.6% of the harmonic ones, and we trust force constants of the lattice at rest only up to 30%. Its phonons' widths are on average 4.5% of their frequencies. The fitted force constants give no imaginary phonon.", "The solution itself came to 1.09 W/(m K), as a mean over directions. That and the figures below may be far off, and count as no values. In our tests, crystals that were too anharmonic mostly came out at 0.4 to 0.9 times their measured conductivities, but CuI at 4 times. The force constants were fitted to the forces in 118 randomly displaced supercells, with Born charges found by perturbation theory with r²SCAN.", "By direction, the solution came to 1.75 W/(m K) along a, 1.00 along b and 0.50 along c.", "The heat capacity is 1.16 MJ/(m³ K). In displacements as large as classical thermal motion's, the cubic forces are 33% of the harmonic ones. The strongest bonds set that figure, which says little of a loosely held atom. Over all the modes, most of which carry little heat, the phonons' widths are on average 4.5% of their frequencies, and would be 2.4% without four-phonon scattering. Four-phonon collisions make 35% of the scattering of those that carry the heat.", "Half of the heat is carried by phonons below 36 cm⁻¹, and nine tenths below 94, in a spectrum that reaches 310 and whose widest gap runs from 139 to 185. Half is carried by free paths of over 7.0 nm, in modes that hold 3.5% of the heat capacity. Half is carried by phonons that are faster than 1.4 km/s, and half by those that live longer than 5.7 ps. These medians follow whichever modes still carry the heat, so more scattering can raise them. Those figures are of the mean over directions. In the worst one, half of the heat is carried by modes that hold 0.59% of the heat capacity, and the carriers' velocities have a median component that way of 0.81 km/s, and their lifetimes a median of 10 ps. In the best, those are 2.5%, 1.3 km/s and 5.6 ps.", "By frequency, in steps of 20 cm⁻¹ from zero, the shares of the heat are 29, 24, 21, 11, 6, 3 and 2%, with 3% above 140. By branch, counted from the lowest at each wavevector, the first 6 carry 16, 23, 8, 4, 4 and 4%, and the other 30 together 41%.", "These are the 8 modes with the largest shares of the heat on this mesh of 675 wavevectors, each with its number of equivalent wavevectors, its frequency, speed and lifetime, and their joint share: branch 2 at q = (1/15, 1/5, 0), ×4, 14 cm⁻¹, 2.0 km/s, 74 ps, 2.9%; branch 2 at q = (1/15, 0, 0), ×2, 8 cm⁻¹, 1.8 km/s, 140 ps, 2.5%; branch 2 at q = (1/15, 1/5, 1/9), ×8, 17 cm⁻¹, 1.9 km/s, 32 ps, 2.1%; branch 2 at q = (0, 0, 1/9), ×2, 9 cm⁻¹, 1.6 km/s, 110 ps, 1.8%; branch 2 at q = (0, 1/5, 1/9), ×4, 11 cm⁻¹, 1.5 km/s, 59 ps, 1.3%; branch 1 at q = (1/15, 0, 0), ×2, 7 cm⁻¹, 1.5 km/s, 94 ps, 1.2%; branch 1 at q = (2/15, 1/5, 1/9), ×8, 18 cm⁻¹, 1.7 km/s, 26 ps, 1.1%; branch 2 at q = (0, 1/5, 0), ×2, 7 cm⁻¹, 1.5 km/s, 88 ps, 1.1%. The modes nearest Γ also stand for the longer waves that the mesh misses, so their shares, and those of the lowest frequencies, depend on the mesh. The four-phonon rates are sampled at random, so the lifetime and share of a mode that is scattered mostly that way can be far off.", "It would be 65% higher without four-phonon scattering, 1% higher with one isotope of each element, and 3% lower by relaxation times, which treat every collision as resisting the flow. Tunnelling between modes gives 12% of it, or 0.13 W/(m K), which is left out of the shares of the heat above. Our own correction for the longest sound waves, which phono3py's mesh samples poorly, gives 7% of the conductivity. In grains of 100 nm, whose walls scatter every phonon, it is 0.91 W/(m K), or 83% as much. That includes 0.13 W/(m K) of tunnelling, which was calculated again with the walls' scattering added to the modes' widths. Of the heat in those grains, tunnelling aside, half is carried below 43 cm⁻¹ and nine tenths below 100, and the lowest three branches carry 38%. With tunnelling, the conductivity within such a grain is 1.46 W/(m K) along a, 0.86 along b and 0.41 along c. Tunnelling isn't calculated again for the mean values without four-phonon scattering and with one isotope of each element, but is held at 0.13 W/(m K).", "By the fitted force constants, the lowest optical mode at Γ is 29 cm⁻¹, moving the atoms mostly along a, with 85% of its kinetic energy on Te (85% on Te2) and 15% on Mg (15% on Mg2); and the lowest mode of the waves that double the cell, at q = (0, 0, 1/2), is 16 cm⁻¹, with 88% of its kinetic energy on Te (61% on Te2 and 27% on Te1) and 12% on Mg (10% on Mg2). Under 40 cm⁻¹ the fit can be off by tens of cm⁻¹, and can hide a weak instability. A mode can be low because its atoms are heavy, so these shares needn't show which atom is held most loosely.", "At 600 K its phonons are strongly damped. Heat then also shifts their frequencies, which is left out, and can change the value by a third or more.", "A separate calculation of its harmonic spectrum, by frozen waves, found no imaginary mode at its own wavevectors.", "The remaining notes are on the crystal's structure and ground state.", "The crystal lies 75 meV per atom above another structure of this formula, a measured one (COD 1538744) in space group P6_3mc."]}, "run_times": {"this_property": ["Drawing of randomly displaced supercells: 1 s on 4 vCPUs (AMD EPYC).", "r²SCAN+rVV10 single point, 122 runs: from 5 s (36 atoms, 4 k-points) to 80 s (60 atoms, 2×2×2 k-mesh) on 16 vCPUs, summing to 42 min.", "r²SCAN DFPT permittivity and Born charges with their ground state (12 atoms, 24 k-points, further k-points of its own for the field's response): 65 s on 16 vCPUs (Intel Xeon).", "phono3py and FourPhonon, phonon Boltzmann transport with three-phonon scattering and randomly sampled four-phonon processes, after a fit of force constants to given forces (12 atoms, 675 three-phonon q-points): 5.3 min on 16 vCPUs (AMD EPYC).", "Together these used 13 vCPU-hours."]}}